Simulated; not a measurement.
{"formula": "BeSe", "space_group": "F-43m", "property": "point defect", "of": {"defect": "Li on Be's site"}, "method": {"name": "HSE06 supercell at one k-point, with the atoms held where r²SCAN left them after a search in PBEsol, and corrected for its size", "program": "VASP 6.6.1, with our DFT code for the band gap and the permittivities, and pydefect 0.10.1 for the correction", "known_error": "Only two deep acceptors' levels were checked, which were 0.06 and 0.13 eV deeper than measured; it binds localised holes less deeply than our study in r²SCAN, by up to 2 eV in the widest gaps."}, "notes": ["Charges from +1 to −1 were calculated, in a supercell of 54 atoms whose images lie 11.0 Å apart. There, at one mean-value k-point, away from Γ, VASP relaxed six defect structures with PBEsol, and then, with r²SCAN, the best at each charge that the defect held. A relaxation stops, often at its first step in the second functional, once it is predicted to gain under 4 meV more in the first or 8 meV in the second, and that gain is counted. One that runs out of steps may have up to 50 meV left. The size correction (after Kumagai and Oba) uses a static permittivity of 7.5.", "Only the nearest neighbours are listed, so longer bonds may be left out.", "The remaining notes are on the crystal's structure and ground state.", "The gap in r²SCAN is typically 20 to 30% too narrow, by our tests."], "caution": "Some of these results are doubtful; see the notes after them.", "structure": {"cell": {"a": 5.162}, "sites": [["Be", "4a", 0, 0, 0], ["Se", "4c", 0.25, 0.25, 0.25]], "relaxed_in": "r²SCAN", "starting_structure": "a calculated one from the Materials Project"}, "values": {"host_band_gap_eV": 3.49, "stable_charges": [0, -1], "further_charges_may_be_stable": true, "transition_levels": [{"charges": "0/-1", "above_valence_band_eV": null, "below_conduction_band_eV": null}]}, "ground_state": {"method": "r²SCAN", "program": "our DFT code", "energy_above_hull_meV_per_atom": 0, "magnetic_order": "none"}, "notes_on_the_results": {"notes": ["VASP then ran HSE06 on two of the defect's structures and on the perfect cell, with the atoms held. Those are the states that were stable in r²SCAN or might become so, and the hybrid hasn't tested any other charge. The valence-band top is the perfect cell's highest level, moved by r²SCAN's step from its k-point to the true top, and the gap of 3.5 eV is HSE06's by our DFT code.", "As the Fermi level rises through the gap, the defect's charge goes from 0 to −1. (0/−1) isn't settled: at a charge of 0, the study in r²SCAN, with self-interaction taken out, traps its hole, and the hybrid binds it less than that study does, and by under 0.6 eV if at all, on a structure from that study. It isn't known whether the defect can turn positive.", "Counting from the valence-band top, the study from r²SCAN's energies, in the same gap, has (0/−1) at 0.75 eV. That study's energy at a charge of 0 isn't plain r²SCAN's, whose self-interaction tends to spread a carrier. The trapped hole's energy is taken from its orbital, as calculated in the same structure without that carrier.", "At a charge of −1, it has 4 Se at 2.35 Å, where Be had 4 Se at 2.24 Å.", "With self-interaction taken out, the study in r²SCAN traps a hole 0.75 eV from the valence-band top, at a charge of 0. Methods can differ by half an eV or more on such a carrier, even on one structure.", "These further numbers aren't settled. A state at a charge of 0 isn't counted, since a carrier is bound less than in r²SCAN with its self-interaction taken out. If it is counted, then by HSE06's own states, at 0 and −1, (0/−1) lies 0.42 eV above the valence-band top. The energy of so spread a hole depends on the cell. At its one k-point, the perfect crystal's highest filled level lies 0.13 eV below the valence-band top, and the hole gains up to 0.14 eV by exchange with itself.", "No starting structure put a second hole into the first one's distortion, so a state with two may lie lower than any here, which would deepen its level or add one.", "HSE06 often makes so wide a gap too narrow, by a few tenths of an eV or, in the widest, by over 2 eV, so levels may lie further from one edge or both than is given, and one just inside the true gap may be missed."]}, "run_times": {"this_property": ["Our DFT code, r²SCAN single point (2 atoms, 7×7×7 k-mesh): 6 s on 4 vCPUs (Intel Xeon).", "Our DFT code, HSE06 single point with band energies (2 atoms, 5×5×5 k-mesh, bands at 2 k-points): 7 s on 16 vCPUs (Intel Xeon).", "Our DFT code, r²SCAN single point with band energies (2 atoms, 8×8×8 k-mesh, bands at 4 k-points): 5 s on 4 vCPUs (Intel Xeon).", "Our DFT code, r²SCAN DFPT Γ-point phonons, permittivity and Born charges with their ground state (2 atoms, 7×7×7 k-mesh, 7×7×7 k-mesh for the density and further k-points of its own for the field's response): 4 s on 4 vCPUs (AMD EPYC).", "pydefect, finite-size charge corrections, 10 runs: 1 to 3 s each on 4 vCPUs (AMD EPYC), summing to 22 s.", "Its runs, timed or not, include those on the perfect crystal, and the semilocal search for the defect's structures."]}}